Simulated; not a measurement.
{"material": "LaPd₃ on BeTe(110)", "family": "metallic compounds on III–V and II–VI semiconductors", "design": {"semiconductor": "BeTe", "face": "(110)", "contact": "LaPd3"}, "name": "LaPd₃ on BeTe(110)", "semiconductor": "BeTe", "semiconductor_face": "(110)", "contact": "LaPd3", "contact_structure": "relaxed from COD 1523422", "contact_space_group": "Pm-3m", "spin": "none, so any magnetic order is left out", "terminating_element": null, "segregated_element": null, "method": "Periodic cells of alternating semiconductor and contact, each with two interfaces and its own orientation of the contact, which takes the strain. The learned potential PET-MAD chose each cell's endings and arrangement. Our DFT code then relaxed all but the semiconductor's middle in r²SCAN (PAW, 480 eV). A barrier joins r²SCAN's Fermi level to the bulk's HSE06 band edges through the electrostatic potential in that middle, with spin–orbit coupling in the valence edge. It and the interface energy are means of the cell's two interfaces. The interface energy is against the bulk semiconductor and the strained contact, whose strain energy is the learned potential's, at the chemical potentials given, which are in the middle of any range that is left free, and against the pure element for any added atoms. That with no reservoir has each cell at the potentials that favour it least, of those that the two crystals allow. A relaxation has settled once its forces are under 0.12 eV/Å and the next step promises under 0.03 eV, or once they are under 0.35 eV/Å and two steps have gained under 0.03 eV.", "check_against_measurements": {"summary": "This method failed its comparison with measurements on such contacts. Against 47 published barriers of cleanly laid contacts on III–V crystals, nearly all pure metals and two on an antimony-covered face, it was 0.30 eV off (root mean square), and 0.19 eV too low on average. The difference between two contacts on one crystal was 0.22 eV off, which is worse than the 0.17 eV of predicting none, though the difference between two semiconductors under one metal did beat that. These compounds, the ordered alloys and interface energies are unchecked. So these values are this method's, and aren't known to be a real contact's.", "properties": {}}, "notes": ["every interface is clean and at 0 K; the search lets the outer 3 to 4 Å of each crystal mix, which for a reactive metal can take up most or all of the contact, as that may be only 11 Å thick", "the search is short and can miss the lowest arrangement, and the barriers have no image lowering or band bending", "the k-mesh is shifted to leave out the zone's centre, so states at a band's very edge aren't sampled; a negative barrier means that the Fermi level lies in the band, and its size is rough", "VASP supplied the band edges' small steps from the k-mesh to the true extrema, and the spin–orbit shift", "the comparison with measurements above has no II–VI crystal; in a separate one, electron barriers on ZnS, ZnTe and CdTe were nearly 0.4 eV too low"], "caution": "Some of these results are doubtful; see the notes after them.", "electron_barrier_eV": 1.48, "hole_barrier_eV": 0.93, "hse06_band_gap_eV": 2.41, "interface_energy_J_per_m2": -0.13, "interface_energy_with_no_reservoir_J_per_m2": 0.74, "values_are": "means over the cells", "cells_without_a_result": 0, "barrier_standard_error_eV": 0.2, "barrier_standard_error_is": "from the difference between a cell's two interfaces", "chemical_potentials_against_the_elements_eV": {"Be": -0.47, "Te": -0.47, "La": -1.66, "Pd": -0.55}, "cells": [{"contact_face": "(110)", "contact_strains_percent": [-4.7, -4.7], "area_angstrom2": 45.3, "formula": "Be24La10Pd22Te28", "electron_barrier_eV": 1.39, "hole_barrier_eV": 1.02, "interface_energy_J_per_m2": -0.37, "k_mesh": [4, 4, 1], "largest_force_eV_per_angstrom": 0.072, "relaxation_settled": true, "thickest_mixed_layer_angstrom": 0.0, "contact_atoms": 32, "contact_atoms_over_3.6_angstrom_from_the_semiconductors": 20, "structure_from_the_learned_potential": {"lattice_angstrom": [[4.002, 5.66, 0.0], [-4.002, 5.66, 0.0], [-2.045, -2.823, 41.008]], "species": ["Pd", "Pd", "La", "La", "Pd", "Pd", "Pd", "Pd", "La", "La", "Te", "Te", "Be", "Be", "Te", "Te", "Te", "Te", "Be", "Be", "Be", "Be", "Te", "Te", "Te", "Te", "Be", "Be", "Te", "Te", "Be", "Be", "Te", "Te", "Be", "Be", "Te", "Te", "Be", "Be", "Te", "Te", "Be", "Be", "Te", "Te", "Be", "Be", "Te", "Te", "Be", "Be", "Te", "Te", "Be", "Be", "Be", "Be", "Te", "Te", "Te", "Te", "La", "La", "Pd", "Pd", "Pd", "Pd", "La", "La", "Pd", "Pd", "Pd", "Pd", "Pd", "Pd", "Pd", "Pd", "La", "La", "Pd", "Pd", "Pd", "Pd"], "cartesian_positions_angstrom": [[0.02, 10.346, -18.334], [0.018, 4.686, -18.334], [0.019, 1.877, -18.366], [0.019, 7.537, -18.363], [2.021, 6.039, -16.91], [-1.982, 6.038, -16.909], [2.016, 3.326, -16.8], [-1.986, 3.326, -16.797], [0.009, 4.76, -15.062], [0.009, 10.426, -15.062], [-2.004, 7.48, -14.477], [1.997, 7.478, -14.476], [-1.997, 8.547, -11.994], [2.005, 8.544, -11.994], [0.004, 4.252, -11.91], [0.006, 9.912, -11.911], [-1.997, 7.06, -10.05], [2.005, 7.062, -10.046], [0.004, 5.676, -9.937], [0.004, 11.336, -9.938], [-1.999, 8.48, -8.015], [2.003, 8.484, -8.013], [0.001, 9.898, -7.989], [0.005, 4.237, -7.989], [-2.001, 7.075, -6.004], [2.001, 7.075, -6.004], [-4.002, 5.66, -6.004], [0.0, 5.66, -6.004], [0.0, 9.905, -4.002], [0.0, 4.245, -4.002], [-2.001, 8.49, -4.002], [-2.001, 2.83, -4.002], [-2.001, 7.075, -2.001], [2.001, 7.075, -2.001], [0.0, 0.0, -2.001], [0.0, 5.66, -2.001], [0.0, 9.905, 0.0], [0.0, 4.245, 0.0], [2.001, 2.83, 0.0], [-2.001, 2.83, 0.0], [-2.001, 7.075, 2.001], [2.001, 7.075, 2.001], [-4.002, 5.66, 2.001], [0.0, 5.66, 2.001], [0.0, 9.905, 4.002], [0.0, 4.245, 4.002], [2.001, 2.83, 4.002], [-2.001, 2.83, 4.002], [-2.001, 7.075, 6.004], [2.001, 7.075, 6.004], [-4.002, 5.66, 6.004], [0.0, 5.66, 6.004], [-0.003, 4.242, 8.05], [-0.003, 9.902, 8.05], [1.997, 8.519, 7.949], [-2.005, 8.519, 7.949], [-0.001, 5.727, 9.991], [-0.001, 11.387, 9.991], [-2.002, 7.094, 9.919], [2.0, 7.094, 9.919], [-0.043, 10.326, 12.484], [-0.041, 4.666, 12.485], [1.971, 7.61, 13.072], [-2.031, 7.602, 13.073], [-0.024, 0.509, 14.807], [-0.024, 6.169, 14.808], [-0.021, 3.222, 14.912], [-0.021, 8.882, 14.912], [1.979, 4.718, 16.374], [-2.024, 4.718, 16.377], [-2.023, 7.529, 16.338], [1.98, 7.53, 16.338], [-0.023, 6.12, 17.926], [-0.024, 0.46, 17.926], [-0.022, 3.302, 17.936], [-0.023, 8.962, 17.936], [-2.024, 4.713, 19.505], [1.978, 4.713, 19.505], [1.978, 7.54, 19.509], [-2.024, 7.539, 19.509], [-0.026, 3.298, 21.076], [-0.025, 8.959, 21.076], [-0.023, 0.456, 21.088], [-0.024, 6.116, 21.087]]}, "structure_relaxed_in_r2scan": {"lattice_angstrom": [[4.002, 5.66, 0.0], [-4.002, 5.66, 0.0], [-2.039, -2.823, 41.013]], "species": ["Pd", "Pd", "La", "La", "Pd", "Pd", "Pd", "Pd", "La", "La", "Te", "Te", "Be", "Be", "Te", "Te", "Te", "Te", "Be", "Be", "Be", "Be", "Te", "Te", "Te", "Te", "Be", "Be", "Te", "Te", "Be", "Be", "Te", "Te", "Be", "Be", "Te", "Te", "Be", "Be", "Te", "Te", "Be", "Be", "Te", "Te", "Be", "Be", "Te", "Te", "Be", "Be", "Te", "Te", "Be", "Be", "Be", "Be", "Te", "Te", "Te", "Te", "La", "La", "Pd", "Pd", "Pd", "Pd", "La", "La", "Pd", "Pd", "Pd", "Pd", "Pd", "Pd", "Pd", "Pd", "La", "La", "Pd", "Pd", "Pd", "Pd"], "cartesian_positions_angstrom": [[0.015, 10.349, -18.333], [0.014, 4.689, -18.333], [0.015, 1.889, -18.369], [0.015, 7.549, -18.368], [2.015, 6.049, -16.903], [-1.988, 6.049, -16.903], [2.015, 3.299, -16.738], [-1.987, 3.299, -16.737], [0.008, 4.794, -15.074], [0.008, 10.456, -15.074], [-2.001, 7.47, -14.405], [2.001, 7.469, -14.405], [-1.995, 8.53, -12.02], [2.007, 8.529, -12.02], [0.005, 4.255, -11.914], [0.006, 9.916, -11.914], [-1.997, 7.067, -10.031], [2.005, 7.067, -10.03], [0.004, 5.675, -9.96], [0.004, 11.335, -9.96], [-1.999, 8.487, -8.021], [2.003, 8.488, -8.02], [0.002, 9.904, -7.987], [0.002, 4.244, -7.986], [-2.001, 7.075, -6.004], [2.001, 7.075, -6.004], [-4.002, 5.66, -6.004], [0.0, 5.66, -6.004], [0.0, 9.905, -4.002], [0.0, 4.245, -4.002], [-2.001, 8.49, -4.002], [-2.001, 2.83, -4.002], [-2.001, 7.075, -2.001], [2.001, 7.075, -2.001], [0.0, 0.0, -2.001], [0.0, 5.66, -2.001], [0.0, 9.905, 0.0], [0.0, 4.245, 0.0], [2.001, 2.83, 0.0], [-2.001, 2.83, 0.0], [-2.001, 7.075, 2.001], [2.001, 7.075, 2.001], [-4.002, 5.66, 2.001], [0.0, 5.66, 2.001], [0.0, 9.905, 4.002], [0.0, 4.245, 4.002], [2.001, 2.83, 4.002], [-2.001, 2.83, 4.002], [-2.001, 7.075, 6.004], [2.001, 7.075, 6.004], [-4.002, 5.66, 6.004], [0.0, 5.66, 6.004], [-0.001, 4.246, 8.029], [-0.001, 9.906, 8.029], [2.0, 8.515, 7.97], [-2.003, 8.515, 7.97], [-0.002, 5.708, 10.02], [-0.002, 11.368, 10.02], [-2.003, 7.093, 9.922], [2.0, 7.093, 9.922], [-0.04, 10.309, 12.41], [-0.039, 4.649, 12.41], [1.971, 7.638, 13.08], [-2.031, 7.635, 13.08], [-0.024, 0.479, 14.743], [-0.024, 6.139, 14.743], [-0.024, 3.23, 14.908], [-0.023, 8.89, 14.908], [1.979, 4.728, 16.374], [-2.023, 4.728, 16.375], [-2.023, 7.528, 16.337], [1.979, 7.528, 16.338], [-0.022, 6.122, 17.924], [-0.022, 0.462, 17.924], [-0.022, 3.303, 17.928], [-0.022, 8.964, 17.928], [-2.024, 4.712, 19.51], [1.979, 4.712, 19.509], [1.979, 7.543, 19.509], [-2.023, 7.543, 19.509], [-0.023, 3.302, 21.091], [-0.022, 8.962, 21.09], [-0.023, 0.461, 21.095], [-0.023, 6.122, 21.095]]}}, {"contact_face": "(100)", "contact_strains_percent": [1.1, -4.7], "area_angstrom2": 68.0, "formula": "Be38La16Pd39Te43", "electron_barrier_eV": 1.32, "hole_barrier_eV": 1.09, "interface_energy_J_per_m2": 0.05, "rough_electron_barriers_at_the_semiconductors_upper_and_lower_faces_from_the_field_in_its_middle_eV": [1.88, 0.75], "k_mesh": [6, 2, 1], "largest_force_eV_per_angstrom": 0.111, "relaxation_settled": true, "thickest_mixed_layer_angstrom": 0.0, "contact_atoms": 55, "contact_atoms_over_3.6_angstrom_from_the_semiconductors": 40, "structure_from_the_learned_potential": {"lattice_angstrom": [[0.0, 5.66, 0.0], [-12.007, 0.0, 0.0], [0.732, 1.37, 45.071]], "species": ["Pd", "Pd", "Pd", "Pd", "Pd", "Pd", "Pd", "Pd", "Pd", "Pd", "Pd", "La", "La", "La", "La", "Te", "Te", "Te", "Te", "Be", "Te", "Te", "Te", "Be", "Be", "Be", "Be", "Be", "Be", "Te", "Te", "Te", "Te", "Te", "Te", "Be", "Be", "Be", "Te", "Te", "Te", "Be", "Be", "Be", "Te", "Te", "Te", "Be", "Be", "Be", "Te", "Te", "Te", "Be", "Be", "Be", "Te", "Te", "Te", "Be", "Be", "Be", "Te", "Te", "Te", "Be", "Be", "Be", "Te", "Te", "Te", "Be", "Be", "Be", "Te", "Te", "Te", "Be", "Be", "Be", "Be", "Be", "Te", "Be", "Te", "Te", "Be", "Te", "Te", "Be", "Be", "Te", "Te", "Te", "Be", "Te", "La", "La", "La", "La", "Pd", "Pd", "Pd", "Pd", "Pd", "Pd", "Pd", "Pd", "Pd", "Pd", "Pd", "Pd", "Pd", "Pd", "Pd", "Pd", "La", "La", "La", "La", "Pd", "Pd", "Pd", "Pd", "Pd", "Pd", "Pd", "Pd", "Pd", "Pd", "Pd", "Pd", "La", "La", "La", "La"], "cartesian_positions_angstrom": [[-5.215, 2.083, -17.894], [-5.204, 4.947, -17.887], [-2.248, 2.094, -17.848], [-2.25, 4.918, -17.834], [-8.324, 2.056, -17.852], [-8.338, 4.966, -17.855], [-11.201, 4.934, -17.79], [-11.198, 2.066, -17.802], [-6.754, 3.521, -16.214], [-3.761, 0.697, -16.048], [-0.762, 3.486, -16.032], [-9.699, 3.474, -15.507], [-0.726, 0.661, -15.401], [-3.789, 3.518, -15.301], [-6.771, 0.695, -15.268], [-9.784, 0.635, -14.056], [-6.714, 3.528, -13.566], [-3.721, 0.655, -13.383], [-0.65, 3.525, -13.334], [-2.124, 2.024, -12.406], [-9.986, 1.53, -10.188], [-6.021, 1.504, -10.157], [-2.002, 1.405, -10.045], [-11.89, 0.334, -9.556], [-8.016, 0.37, -9.543], [-4.102, 0.322, -9.537], [-9.99, 2.771, -8.057], [-6.029, 2.774, -8.052], [-1.994, 2.869, -8.0], [-8.009, 4.228, -8.008], [-11.984, 4.225, -8.004], [-4.021, 4.21, -7.997], [-2.001, 1.415, -6.004], [-10.006, 1.415, -6.004], [-6.004, 1.415, -6.004], [0.0, 0.0, -6.004], [-8.005, 0.0, -6.004], [-4.002, 0.0, -6.004], [0.0, 4.245, -4.002], [-8.005, 4.245, -4.002], [-4.002, 4.245, -4.002], [-10.006, 2.83, -4.002], [-6.004, 2.83, -4.002], [-2.001, 2.83, -4.002], [-10.006, 1.415, -2.001], [-6.004, 1.415, -2.001], [-2.001, 1.415, -2.001], [-8.005, 0.0, -2.001], [-4.002, 0.0, -2.001], [0.0, 0.0, -2.001], [-8.005, 4.245, 0.0], [-4.002, 4.245, 0.0], [0.0, 4.245, 0.0], [-6.004, 2.83, 0.0], [-2.001, 2.83, 0.0], [-10.006, 2.83, 0.0], [-6.004, 1.415, 2.001], [-2.001, 1.415, 2.001], [-10.006, 1.415, 2.001], [-4.002, 0.0, 2.001], [0.0, 0.0, 2.001], [-8.005, 0.0, 2.001], [-4.002, 4.245, 4.002], [0.0, 4.245, 4.002], [-8.005, 4.245, 4.002], [-2.001, 2.83, 4.002], [-10.006, 2.83, 4.002], [-6.004, 2.83, 4.002], [-2.001, 1.415, 6.004], [-10.006, 1.415, 6.004], [-6.004, 1.415, 6.004], [0.0, 0.0, 6.004], [-8.005, 0.0, 6.004], [-4.002, 0.0, 6.004], [-3.989, 4.244, 7.989], [-8.021, 4.243, 7.989], [-0.002, 4.257, 8.038], [-6.006, 2.839, 7.98], [-10.023, 2.826, 8.015], [-1.99, 2.826, 8.016], [-3.96, 5.658, 9.994], [-8.059, 5.659, 9.993], [-6.008, 1.364, 9.943], [-0.005, 5.661, 10.082], [-10.035, 1.435, 10.047], [-1.981, 1.434, 10.047], [-6.01, 3.176, 11.445], [-4.012, 4.306, 11.999], [-8.007, 4.307, 11.997], [-9.961, 2.913, 12.001], [-2.06, 2.911, 12.003], [-0.007, 4.304, 12.168], [-9.875, 1.57, 14.116], [-2.143, 1.564, 14.116], [-12.019, 5.599, 14.341], [-6.019, 4.898, 14.845], [-9.026, 4.806, 16.087], [-3.008, 4.806, 16.092], [-6.016, 2.038, 16.519], [-12.014, 2.168, 16.471], [-12.017, 4.961, 16.638], [-9.026, 2.03, 16.724], [-2.995, 2.03, 16.724], [-6.008, 4.87, 17.444], [-10.562, 0.632, 18.652], [-10.556, 3.511, 18.657], [-1.457, 0.632, 18.656], [-1.466, 3.511, 18.661], [-7.778, 3.404, 18.742], [-7.789, 0.659, 18.742], [-4.231, 0.66, 18.747], [-4.245, 3.403, 18.747], [-6.013, 4.869, 20.636], [-2.962, 2.047, 20.953], [-12.014, 4.881, 20.845], [-9.064, 2.047, 20.941], [-6.016, 2.036, 20.74], [-2.959, 4.876, 20.883], [-12.014, 2.047, 20.803], [-9.066, 4.876, 20.879], [-4.557, 3.467, 22.933], [-1.469, 0.631, 22.991], [-10.544, 3.461, 22.993], [-7.485, 0.628, 22.937], [-7.484, 3.464, 22.939], [-4.552, 0.628, 22.935], [-1.468, 3.465, 22.99], [-10.541, 0.635, 22.995], [-6.016, 4.879, 25.073], [-3.01, 2.048, 25.005], [-12.013, 4.875, 25.105], [-9.026, 2.048, 25.065], [-6.02, 2.045, 25.112], [-3.012, 4.878, 25.096], [-12.016, 2.042, 25.17], [-9.017, 4.877, 25.095]]}, "structure_relaxed_in_r2scan": {"lattice_angstrom": [[0.0, 5.66, 0.0], [-12.007, 0.0, 0.0], [0.738, 1.367, 45.065]], "species": ["Pd", "Pd", "Pd", "Pd", "Pd", "Pd", "Pd", "Pd", "Pd", "Pd", "Pd", "La", "La", "La", "La", "Te", "Te", "Te", "Te", "Be", "Te", "Te", "Te", "Be", "Be", "Be", "Be", "Be", "Be", "Te", "Te", "Te", "Te", "Te", "Te", "Be", "Be", "Be", "Te", "Te", "Te", "Be", "Be", "Be", "Te", "Te", "Te", "Be", "Be", "Be", "Te", "Te", "Te", "Be", "Be", "Be", "Te", "Te", "Te", "Be", "Be", "Be", "Te", "Te", "Te", "Be", "Be", "Be", "Te", "Te", "Te", "Be", "Be", "Be", "Te", "Te", "Te", "Be", "Be", "Be", "Be", "Be", "Te", "Be", "Te", "Te", "Be", "Te", "Te", "Be", "Be", "Te", "Te", "Te", "Be", "Te", "La", "La", "La", "La", "Pd", "Pd", "Pd", "Pd", "Pd", "Pd", "Pd", "Pd", "Pd", "Pd", "Pd", "Pd", "Pd", "Pd", "Pd", "Pd", "La", "La", "La", "La", "Pd", "Pd", "Pd", "Pd", "Pd", "Pd", "Pd", "Pd", "Pd", "Pd", "Pd", "Pd", "La", "La", "La", "La"], "cartesian_positions_angstrom": [[-5.18, 2.08, -17.861], [-5.174, 4.942, -17.862], [-2.271, 2.101, -17.797], [-2.27, 4.911, -17.792], [-8.344, 2.056, -17.846], [-8.353, 4.97, -17.847], [-11.192, 4.934, -17.782], [-11.188, 2.076, -17.784], [-6.751, 3.518, -16.22], [-3.762, 0.681, -15.98], [-0.754, 3.501, -15.987], [-9.683, 3.479, -15.524], [-0.675, 0.674, -15.521], [-3.802, 3.505, -15.301], [-6.84, 0.694, -15.445], [-9.784, 0.638, -14.013], [-6.726, 3.541, -13.586], [-3.729, 0.645, -13.342], [-0.622, 3.529, -13.32], [-2.101, 2.012, -12.459], [-9.982, 1.535, -10.165], [-6.018, 1.512, -10.127], [-1.994, 1.406, -10.051], [-11.904, 0.326, -9.58], [-8.01, 0.36, -9.56], [-4.083, 0.307, -9.575], [-9.99, 2.779, -8.05], [-6.023, 2.784, -8.042], [-1.99, 2.856, -8.014], [-8.008, 4.224, -8.003], [-11.985, 4.224, -8.004], [-4.015, 4.209, -7.999], [-2.001, 1.415, -6.004], [-10.006, 1.415, -6.004], [-6.004, 1.415, -6.004], [0.0, 0.0, -6.004], [-8.005, 0.0, -6.004], [-4.002, 0.0, -6.004], [0.0, 4.245, -4.002], [-8.005, 4.245, -4.002], [-4.002, 4.245, -4.002], [-10.006, 2.83, -4.002], [-6.004, 2.83, -4.002], [-2.001, 2.83, -4.002], [-10.006, 1.415, -2.001], [-6.004, 1.415, -2.001], [-2.001, 1.415, -2.001], [-8.005, 0.0, -2.001], [-4.002, 0.0, -2.001], [0.0, 0.0, -2.001], [-8.005, 4.245, 0.0], [-4.002, 4.245, 0.0], [0.0, 4.245, 0.0], [-6.004, 2.83, 0.0], [-2.001, 2.83, 0.0], [-10.006, 2.83, 0.0], [-6.004, 1.415, 2.001], [-2.001, 1.415, 2.001], [-10.006, 1.415, 2.001], [-4.002, 0.0, 2.001], [0.0, 0.0, 2.001], [-8.005, 0.0, 2.001], [-4.002, 4.245, 4.002], [0.0, 4.245, 4.002], [-8.005, 4.245, 4.002], [-2.001, 2.83, 4.002], [-10.006, 2.83, 4.002], [-6.004, 2.83, 4.002], [-2.001, 1.415, 6.004], [-10.006, 1.415, 6.004], [-6.004, 1.415, 6.004], [0.0, 0.0, 6.004], [-8.005, 0.0, 6.004], [-4.002, 0.0, 6.004], [-3.991, 4.247, 7.977], [-8.02, 4.247, 7.977], [-0.002, 4.263, 8.029], [-6.005, 2.846, 7.984], [-10.023, 2.835, 8.022], [-1.988, 2.835, 8.022], [-3.957, 5.662, 9.985], [-8.056, 5.661, 9.985], [-6.007, 1.367, 9.938], [-0.004, 5.671, 10.076], [-10.033, 1.437, 10.032], [-1.981, 1.438, 10.034], [-6.009, 3.183, 11.443], [-4.003, 4.303, 11.967], [-8.016, 4.302, 11.967], [-9.969, 2.917, 11.998], [-2.051, 2.918, 12.0], [-0.006, 4.316, 12.145], [-9.867, 1.546, 14.1], [-2.16, 1.545, 14.105], [-12.014, 5.568, 14.353], [-6.008, 4.915, 14.887], [-9.025, 4.817, 16.148], [-2.994, 4.817, 16.161], [-6.016, 2.047, 16.646], [-12.015, 2.164, 16.478], [-12.014, 4.954, 16.602], [-9.047, 2.034, 16.683], [-2.977, 2.033, 16.689], [-6.013, 4.867, 17.503], [-10.575, 0.629, 18.652], [-10.568, 3.512, 18.659], [-1.448, 0.628, 18.653], [-1.455, 3.512, 18.662], [-7.824, 3.404, 18.726], [-7.829, 0.657, 18.723], [-4.197, 0.655, 18.72], [-4.202, 3.406, 18.723], [-6.017, 4.864, 20.555], [-2.969, 2.055, 20.915], [-12.015, 4.875, 20.819], [-9.059, 2.053, 20.917], [-6.014, 2.033, 20.73], [-2.965, 4.888, 20.926], [-12.014, 2.042, 20.818], [-9.065, 4.887, 20.918], [-4.564, 3.464, 22.94], [-1.465, 0.638, 23.005], [-10.556, 3.459, 23.004], [-7.463, 0.631, 22.94], [-7.463, 3.462, 22.937], [-4.563, 0.63, 22.945], [-1.466, 3.46, 23.003], [-10.556, 0.639, 23.006], [-6.003, 4.877, 25.19], [-3.003, 2.047, 25.078], [-12.012, 4.877, 25.196], [-9.021, 2.051, 25.106], [-6.007, 2.046, 25.1], [-3.009, 4.876, 25.075], [-12.02, 2.047, 25.166], [-9.0, 4.88, 25.055]]}}, {"contact_face": "(110)", "contact_strains_percent": [-4.7, -4.7], "area_angstrom2": 68.0, "formula": "Be39La15Pd38Te42", "electron_barrier_eV": 1.74, "hole_barrier_eV": 0.67, "interface_energy_J_per_m2": -0.07, "rough_electron_barriers_at_the_semiconductors_upper_and_lower_faces_from_the_field_in_its_middle_eV": [1.52, 1.97], "k_mesh": [4, 4, 1], "largest_force_eV_per_angstrom": 0.077, "relaxation_settled": true, "thickest_mixed_layer_angstrom": 3.0, "contact_atoms": 53, "contact_atoms_over_3.6_angstrom_from_the_semiconductors": 26, "structure_from_the_learned_potential": {"lattice_angstrom": [[4.002, 5.66, 0.0], [-8.005, 5.66, 0.0], [-5.134, 1.055, 43.444]], "species": ["La", "La", "Pd", "Pd", "La", "Pd", "Pd", "Be", "Be", "Be", "Pd", "Pd", "Pd", "Pd", "Pd", "Pd", "Pd", "Pd", "La", "La", "La", "Te", "Te", "Te", "Be", "Be", "Be", "Te", "Te", "Te", "Te", "Te", "Te", "Be", "Be", "Be", "Be", "Be", "Be", "Te", "Te", "Te", "Te", "Te", "Te", "Be", "Be", "Be", "Te", "Te", "Te", "Be", "Be", "Be", "Te", "Te", "Te", "Be", "Be", "Be", "Te", "Te", "Te", "Be", "Be", "Be", "Te", "Te", "Te", "Be", "Be", "Be", "Te", "Te", "Te", "Be", "Be", "Be", "Te", "Te", "Te", "Be", "Be", "Be", "Te", "Te", "Te", "Be", "Be", "Be", "Be", "Be", "Be", "Te", "Te", "Te", "Te", "Te", "Te", "La", "La", "Pd", "La", "Pd", "Pd", "Pd", "Pd", "Pd", "Pd", "Pd", "La", "La", "La", "Pd", "Pd", "Pd", "Pd", "Pd", "Pd", "Pd", "Pd", "Pd", "Pd", "Pd", "Pd", "La", "La", "La", "Pd", "Pd", "Pd", "Pd", "Pd", "Pd"], "cartesian_positions_angstrom": [[-6.237, 5.588, -19.877], [-0.552, 7.415, -19.751], [-3.288, 6.274, -19.795], [-2.269, 3.589, -19.562], [0.706, 3.708, -19.402], [-1.27, 0.999, -19.346], [-4.228, 8.822, -19.194], [-3.703, 4.316, -17.991], [3.298, 5.051, -17.918], [-2.905, 7.674, -17.567], [-1.796, 5.566, -17.475], [-2.517, 9.946, -17.283], [1.145, 5.831, -17.24], [-4.729, 6.327, -17.378], [0.495, 1.288, -17.215], [-1.929, 2.811, -16.997], [-0.644, 8.047, -16.905], [-5.476, 8.899, -16.759], [-0.027, 4.339, -15.204], [-3.895, 4.852, -15.042], [-3.996, 10.546, -14.921], [-2.092, 1.729, -14.425], [-5.972, 7.467, -14.384], [-1.995, 7.524, -14.36], [-2.005, 2.869, -12.093], [-1.976, 8.494, -12.059], [-6.014, 8.547, -12.032], [-0.007, 4.272, -11.98], [-3.999, 4.261, -11.906], [-3.989, 9.887, -11.834], [1.999, 7.074, -10.066], [-6.004, 7.073, -10.039], [-1.99, 7.068, -10.031], [0.002, 5.673, -9.983], [-3.993, 5.687, -9.951], [-4.005, 11.353, -9.921], [-2.002, 2.821, -8.034], [-6.004, 8.485, -8.022], [-1.997, 8.483, -8.021], [0.002, 4.242, -8.002], [-4.0, 4.243, -7.986], [-4.001, 9.9, -7.971], [-2.001, 7.075, -6.004], [-6.004, 7.075, -6.004], [-2.001, 1.415, -6.004], [-4.002, 5.66, -6.004], [-8.005, 5.66, -6.004], [0.0, 5.66, -6.004], [-4.002, 4.245, -4.002], [-4.002, 9.905, -4.002], [0.0, 4.245, -4.002], [-2.001, 8.49, -4.002], [-6.004, 8.49, -4.002], [-2.001, 2.83, -4.002], [-2.001, 7.075, -2.001], [-6.004, 7.075, -2.001], [-2.001, 1.415, -2.001], [-4.002, 5.66, -2.001], [-8.005, 5.66, -2.001], [0.0, 5.66, -2.001], [-4.002, 4.245, 0.0], [-4.002, 9.905, 0.0], [0.0, 4.245, 0.0], [-2.001, 8.49, 0.0], [-6.004, 8.49, 0.0], [-2.001, 2.83, 0.0], [-2.001, 7.075, 2.001], [-6.004, 7.075, 2.001], [-2.001, 1.415, 2.001], [-4.002, 5.66, 2.001], [-8.005, 5.66, 2.001], [0.0, 5.66, 2.001], [-4.002, 4.245, 4.002], [-4.002, 9.905, 4.002], [0.0, 4.245, 4.002], [-2.001, 8.49, 4.002], [-6.004, 8.49, 4.002], [-2.001, 2.83, 4.002], [-2.001, 7.075, 6.004], [-6.004, 7.075, 6.004], [-2.001, 1.415, 6.004], [-4.002, 5.66, 6.004], [-8.005, 5.66, 6.004], [0.0, 5.66, 6.004], [-4.019, 9.853, 7.982], [-4.002, 4.193, 7.999], [0.003, 4.295, 8.008], [-6.056, 8.477, 8.019], [-1.949, 2.837, 8.03], [-2.018, 8.455, 8.062], [-0.011, 0.356, 9.462], [-4.016, 5.997, 9.512], [0.041, 5.809, 9.928], [-6.022, 7.104, 10.075], [2.057, 7.191, 10.11], [-2.052, 7.149, 10.201], [0.219, 4.515, 11.962], [-3.987, 3.086, 13.351], [-5.259, 6.92, 13.612], [-2.087, 5.757, 13.747], [-0.592, 1.938, 13.616], [2.099, 3.875, 13.755], [-3.138, 9.586, 14.041], [0.898, 6.336, 14.101], [-2.433, 3.262, 15.6], [-1.201, 7.939, 15.698], [0.068, 4.246, 15.652], [2.92, 5.366, 15.831], [-3.75, 7.104, 15.852], [-6.557, 6.168, 15.838], [-5.855, 8.589, 17.158], [-4.46, 4.694, 17.248], [0.826, 6.603, 17.306], [-1.821, 5.6, 17.235], [-3.134, 9.459, 17.24], [-0.532, 2.016, 17.253], [-1.18, 8.022, 18.814], [-6.486, 6.178, 18.772], [0.175, 4.271, 18.888], [-2.518, 3.324, 18.892], [-3.827, 7.101, 18.798], [2.858, 5.211, 18.823], [-4.498, 4.785, 20.382], [-5.812, 8.514, 20.359], [0.828, 6.6, 20.401], [-3.172, 9.482, 20.453], [-0.482, 1.89, 20.404], [-1.834, 5.667, 20.499], [-3.862, 7.058, 21.912], [2.76, 5.21, 21.927], [-2.526, 3.294, 21.965], [-1.103, 8.158, 21.805], [-6.426, 6.198, 21.896], [0.222, 4.174, 21.984]]}, "structure_relaxed_in_r2scan": {"lattice_angstrom": [[4.002, 5.66, 0.0], [-8.005, 5.66, 0.0], [-5.178, 1.127, 43.509]], "species": ["La", "La", "Pd", "Pd", "La", "Pd", "Pd", "Be", "Be", "Be", "Pd", "Pd", "Pd", "Pd", "Pd", "Pd", "Pd", "Pd", "La", "La", "La", "Te", "Te", "Te", "Be", "Be", "Be", "Te", "Te", "Te", "Te", "Te", "Te", "Be", "Be", "Be", "Be", "Be", "Be", "Te", "Te", "Te", "Te", "Te", "Te", "Be", "Be", "Be", "Te", "Te", "Te", "Be", "Be", "Be", "Te", "Te", "Te", "Be", "Be", "Be", "Te", "Te", "Te", "Be", "Be", "Be", "Te", "Te", "Te", "Be", "Be", "Be", "Te", "Te", "Te", "Be", "Be", "Be", "Te", "Te", "Te", "Be", "Be", "Be", "Te", "Te", "Te", "Be", "Be", "Be", "Be", "Be", "Be", "Te", "Te", "Te", "Te", "Te", "Te", "La", "La", "Pd", "La", "Pd", "Pd", "Pd", "Pd", "Pd", "Pd", "Pd", "La", "La", "La", "Pd", "Pd", "Pd", "Pd", "Pd", "Pd", "Pd", "Pd", "Pd", "Pd", "Pd", "Pd", "La", "La", "La", "Pd", "Pd", "Pd", "Pd", "Pd", "Pd"], "cartesian_positions_angstrom": [[-6.26, 5.504, -19.89], [-0.516, 7.356, -19.798], [-3.318, 6.213, -19.79], [-2.272, 3.609, -19.541], [0.744, 3.661, -19.454], [-1.257, 1.047, -19.36], [-4.175, 8.788, -19.208], [-3.699, 4.267, -17.969], [3.289, 5.074, -17.962], [-2.866, 7.625, -17.647], [-1.809, 5.522, -17.467], [-2.54, 9.918, -17.24], [1.07, 5.78, -17.334], [-4.741, 6.307, -17.372], [0.514, 1.296, -17.216], [-1.958, 2.753, -16.988], [-0.676, 8.004, -16.88], [-5.445, 8.912, -16.755], [-0.027, 4.324, -15.22], [-3.9, 4.937, -15.034], [-4.008, 10.666, -14.935], [-2.118, 1.783, -14.378], [-5.957, 7.513, -14.354], [-2.019, 7.567, -14.324], [-2.008, 2.871, -12.044], [-1.974, 8.499, -12.013], [-6.013, 8.555, -11.993], [-0.005, 4.289, -11.981], [-4.002, 4.281, -11.9], [-3.983, 9.913, -11.854], [1.999, 7.078, -10.041], [-6.005, 7.081, -10.018], [-1.992, 7.071, -10.009], [0.001, 5.675, -9.984], [-3.997, 5.693, -9.949], [-4.004, 11.354, -9.931], [-2.003, 2.831, -8.025], [-6.005, 8.496, -8.013], [-1.997, 8.492, -8.012], [0.001, 4.246, -7.997], [-4.001, 4.248, -7.982], [-4.001, 9.906, -7.973], [-2.001, 7.075, -6.004], [-6.004, 7.075, -6.004], [-2.001, 1.415, -6.004], [-4.002, 5.66, -6.004], [-8.005, 5.66, -6.004], [0.0, 5.66, -6.004], [-4.002, 4.245, -4.002], [-4.002, 9.905, -4.002], [0.0, 4.245, -4.002], [-2.001, 8.49, -4.002], [-6.004, 8.49, -4.002], [-2.001, 2.83, -4.002], [-2.001, 7.075, -2.001], [-6.004, 7.075, -2.001], [-2.001, 1.415, -2.001], [-4.002, 5.66, -2.001], [-8.005, 5.66, -2.001], [0.0, 5.66, -2.001], [-4.002, 4.245, 0.0], [-4.002, 9.905, 0.0], [0.0, 4.245, 0.0], [-2.001, 8.49, 0.0], [-6.004, 8.49, 0.0], [-2.001, 2.83, 0.0], [-2.001, 7.075, 2.001], [-6.004, 7.075, 2.001], [-2.001, 1.415, 2.001], [-4.002, 5.66, 2.001], [-8.005, 5.66, 2.001], [0.0, 5.66, 2.001], [-4.002, 4.245, 4.002], [-4.002, 9.905, 4.002], [0.0, 4.245, 4.002], [-2.001, 8.49, 4.002], [-6.004, 8.49, 4.002], [-2.001, 2.83, 4.002], [-2.001, 7.075, 6.004], [-6.004, 7.075, 6.004], [-2.001, 1.415, 6.004], [-4.002, 5.66, 6.004], [-8.005, 5.66, 6.004], [0.0, 5.66, 6.004], [-4.01, 9.861, 7.966], [-3.987, 4.187, 7.983], [0.011, 4.292, 7.988], [-6.043, 8.504, 7.981], [-1.937, 2.832, 8.025], [-2.009, 8.462, 8.048], [-0.001, 0.368, 9.445], [-3.996, 6.003, 9.483], [0.051, 5.803, 9.911], [-6.001, 7.134, 9.999], [2.063, 7.188, 10.091], [-2.029, 7.145, 10.145], [0.172, 4.518, 11.94], [-3.988, 3.027, 13.387], [-5.215, 6.87, 13.59], [-2.06, 5.722, 13.852], [-0.566, 1.991, 13.735], [2.038, 3.772, 13.799], [-3.138, 9.567, 14.11], [0.956, 6.269, 14.03], [-2.472, 3.274, 15.635], [-1.192, 7.966, 15.735], [0.05, 4.263, 15.681], [2.93, 5.342, 15.809], [-3.756, 7.122, 15.869], [-6.53, 6.183, 15.835], [-5.868, 8.576, 17.206], [-4.468, 4.697, 17.299], [0.824, 6.604, 17.325], [-1.83, 5.605, 17.273], [-3.143, 9.463, 17.276], [-0.531, 1.997, 17.259], [-1.184, 8.016, 18.853], [-6.504, 6.174, 18.799], [0.16, 4.265, 18.91], [-2.517, 3.308, 18.924], [-3.838, 7.11, 18.829], [2.847, 5.212, 18.842], [-4.506, 4.774, 20.422], [-5.816, 8.511, 20.398], [0.817, 6.6, 20.438], [-3.176, 9.483, 20.496], [-0.486, 1.887, 20.453], [-1.852, 5.656, 20.524], [-3.845, 7.037, 21.972], [2.752, 5.211, 21.955], [-2.533, 3.294, 22.043], [-1.118, 8.141, 21.847], [-6.428, 6.191, 21.952], [0.197, 4.182, 22.019]]}}], "notes_on_the_results": {"notes": ["in cells 1, 2 and 3 the two interfaces together are rich in the semiconductor's anions, as the search could choose among a face's endings and add atoms; a real contact with fewer to draw on could have another barrier", "in 1 of its 3 cells the two crystals have mixed, so the interface isn't abrupt: the barrier there is that of the mixed layer found, and not of the contact's own crystal and face, and the interface energy includes the heat of that reaction, as far as this thin cell and short search let it go", "the search could add or remove atoms at the chemical potentials given, as if from a reservoir, and the interface energy includes what that gained; had the two crystals been their only source, with pure elements left over, the same cells would give 0.74 J/m², or less if those elements reacted in turn"]}, "run_times": ["structure search with the learned potential PET-MAD, 3 runs (84 to 136 atoms): 433 to 1,607 s each on 16 vCPUs (AMD EPYC).", "r²SCAN relaxation in our DFT code, 3 runs (84 to 136 atoms): 65 to 174 s each on 16 vCPUs (AMD EPYC).", "r²SCAN single point in our DFT code (84 atoms): 495 s on 16 vCPUs (Intel Xeon).", "r²SCAN single point in our DFT code, 2 runs (134 to 136 atoms): 374 to 473 s each on 16 vCPUs (Intel Xeon)."]}